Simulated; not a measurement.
{"formula": "SrCa(CO3)2", "space_group": "Pmc2_1", "property": "shifts of the vibrations at Γ with pressure", "method": {"name": "harmonic modes at Γ, from force constants by perturbation theory in r²SCAN, in cells with 2% less and more volume, with the shape and atoms relaxed", "program": "The DFT code, with our own scripts for the modes and their slopes", "known_error": "In our tests on 14 insulators without moments, half of 62 measured slopes, all under 10 cm⁻¹ per GPa, were met within 0.4, and nine in ten within 1.1."}, "notes": ["A Grüneisen parameter is −d ln ν/d ln V, and a slope is that times the frequency over the bulk modulus, both at zero pressure and 0 K.", "In our tests, two codes' Grüneisen parameters differed by up to 0.15 for lines above 170 cm⁻¹, and mostly by up to 0.4 for those from 90 to 150, and none under 90 was compared. For a line near 90 cm⁻¹ that pressure softens fast, they were −5.9 and −4.4.", "Polar modes are taken at their transverse frequencies.", "The remaining notes are on the crystal's structure and ground state.", "The gap in r²SCAN is typically 20 to 30% too narrow, by our tests."], "values": {"highest_mode_slope_cm-1_per_GPa": 4.8, "highest_mode_gruneisen_parameter": 0.24, "least_gruneisen_parameter_of_modes_from_50_cm-1": -3.3, "modes": [{"frequency_cm-1": 90, "symmetry": "A2", "allowed_in": "Raman", "gruneisen_parameter": -3.3, "slope_cm-1_per_GPa": -3.9, "kinetic_energy_and_motion": "O 83%; turns CO₃ groups"}, {"frequency_cm-1": 93, "symmetry": "A1", "allowed_in": "Raman and infrared", "gruneisen_parameter": -0.1, "slope_cm-1_per_GPa": -0.1, "kinetic_energy_and_motion": "Ca 42%, O 29%, Sr 22%"}, {"frequency_cm-1": 103, "symmetry": "B1", "allowed_in": "Raman and infrared", "gruneisen_parameter": 0.6, "slope_cm-1_per_GPa": 0.8, "kinetic_energy_and_motion": "O 79%, Ca 17%; turns CO₃ groups"}, {"frequency_cm-1": 106, "symmetry": "A2", "allowed_in": "Raman", "gruneisen_parameter": 1.7, "slope_cm-1_per_GPa": 2.3, "kinetic_energy_and_motion": "Sr 85%"}, {"frequency_cm-1": 125, "symmetry": "B1", "allowed_in": "Raman and infrared", "gruneisen_parameter": 1.2, "slope_cm-1_per_GPa": 1.9, "kinetic_energy_and_motion": "O 43%, Sr 41%"}, {"frequency_cm-1": 125, "symmetry": "A1", "allowed_in": "Raman and infrared", "gruneisen_parameter": 1.1, "slope_cm-1_per_GPa": 1.8, "kinetic_energy_and_motion": "Sr 56%, Ca 24%, O 17%"}, {"frequency_cm-1": 140, "symmetry": "B2", "allowed_in": "Raman and infrared", "gruneisen_parameter": 0.7, "slope_cm-1_per_GPa": 1.3, "kinetic_energy_and_motion": "O 65%, Sr 19%"}, {"frequency_cm-1": 143, "symmetry": "A2", "allowed_in": "Raman", "gruneisen_parameter": 2.2, "slope_cm-1_per_GPa": 4.1, "kinetic_energy_and_motion": "O 63%, Ca 16%; shifts CO₃ groups"}, {"frequency_cm-1": 146, "symmetry": "A1", "allowed_in": "Raman and infrared", "gruneisen_parameter": 1.1, "slope_cm-1_per_GPa": 2.1, "kinetic_energy_and_motion": "Sr 45%, Ca 28%, O 21%"}, {"frequency_cm-1": 154, "symmetry": "B2", "allowed_in": "Raman and infrared", "gruneisen_parameter": 1.1, "slope_cm-1_per_GPa": 2.1, "kinetic_energy_and_motion": "Sr 49%, O 26%, Ca 21%"}, {"frequency_cm-1": 169, "symmetry": "A1", "allowed_in": "Raman and infrared", "gruneisen_parameter": 2.0, "slope_cm-1_per_GPa": 4.5, "kinetic_energy_and_motion": "O 60%, Sr 17%; shifts CO₃ groups"}, {"frequency_cm-1": 172, "symmetry": "B1", "allowed_in": "Raman and infrared", "gruneisen_parameter": 1.44, "slope_cm-1_per_GPa": 3.2, "kinetic_energy_and_motion": "O 80%"}, {"frequency_cm-1": 178, "symmetry": "A2", "allowed_in": "Raman", "gruneisen_parameter": 2.22, "slope_cm-1_per_GPa": 5.2, "kinetic_energy_and_motion": "O 81%"}, {"frequency_cm-1": 179, "symmetry": "B2", "allowed_in": "Raman and infrared", "gruneisen_parameter": 2.3, "slope_cm-1_per_GPa": 5.4, "kinetic_energy_and_motion": "O 74%; shifts CO₃ groups"}, {"frequency_cm-1": 181, "symmetry": "B2", "allowed_in": "Raman and infrared", "gruneisen_parameter": 2.04, "slope_cm-1_per_GPa": 4.8, "kinetic_energy_and_motion": "Sr 66%, O 31%"}, {"frequency_cm-1": 196, "symmetry": "B1", "allowed_in": "Raman and infrared", "gruneisen_parameter": 2.23, "slope_cm-1_per_GPa": 5.7, "kinetic_energy_and_motion": "O 88%; turns CO₃ groups"}, {"frequency_cm-1": 197, "symmetry": "A1", "allowed_in": "Raman and infrared", "gruneisen_parameter": 1.89, "slope_cm-1_per_GPa": 4.9, "kinetic_energy_and_motion": "O 75%; shifts CO₃ groups"}, {"frequency_cm-1": 201, "symmetry": "A2", "allowed_in": "Raman", "gruneisen_parameter": 1.35, "slope_cm-1_per_GPa": 3.5, "kinetic_energy_and_motion": "O 59%, Ca 38%"}, {"frequency_cm-1": 206, "symmetry": "B2", "allowed_in": "Raman and infrared", "gruneisen_parameter": 2.22, "slope_cm-1_per_GPa": 6.0, "kinetic_energy_and_motion": "O 58%, Sr 18%; shifts CO₃ groups"}, {"frequency_cm-1": 207, "symmetry": "A2", "allowed_in": "Raman", "gruneisen_parameter": 1.63, "slope_cm-1_per_GPa": 4.4, "kinetic_energy_and_motion": "O 90%; turns CO₃ groups"}, {"frequency_cm-1": 214, "symmetry": "A1", "allowed_in": "Raman and infrared", "gruneisen_parameter": 2.44, "slope_cm-1_per_GPa": 6.8, "kinetic_energy_and_motion": "O 86%; turns CO₃ groups"}, {"frequency_cm-1": 216, "symmetry": "A2", "allowed_in": "Raman", "gruneisen_parameter": 2.06, "slope_cm-1_per_GPa": 5.8, "kinetic_energy_and_motion": "O 91%; turns CO₃ groups"}, {"frequency_cm-1": 218, "symmetry": "B1", "allowed_in": "Raman and infrared", "gruneisen_parameter": 1.87, "slope_cm-1_per_GPa": 5.3, "kinetic_energy_and_motion": "O 94%; turns CO₃ groups"}, {"frequency_cm-1": 238, "symmetry": "A1", "allowed_in": "Raman and infrared", "gruneisen_parameter": 2.17, "slope_cm-1_per_GPa": 6.8, "kinetic_energy_and_motion": "O 64%, Ca 23%"}, {"frequency_cm-1": 239, "symmetry": "B2", "allowed_in": "Raman and infrared", "gruneisen_parameter": 1.96, "slope_cm-1_per_GPa": 6.1, "kinetic_energy_and_motion": "O 55%, Ca 40%"}, {"frequency_cm-1": 246, "symmetry": "A1", "allowed_in": "Raman and infrared", "gruneisen_parameter": 1.76, "slope_cm-1_per_GPa": 5.7, "kinetic_energy_and_motion": "O 62%, Ca 30%"}, {"frequency_cm-1": 257, "symmetry": "B2", "allowed_in": "Raman and infrared", "gruneisen_parameter": 1.97, "slope_cm-1_per_GPa": 6.6, "kinetic_energy_and_motion": "O 70%, Ca 15%; shifts CO₃ groups"}, {"frequency_cm-1": 263, "symmetry": "B1", "allowed_in": "Raman and infrared", "gruneisen_parameter": 2.49, "slope_cm-1_per_GPa": 8.6, "kinetic_energy_and_motion": "Ca 50%, O 47%"}, {"frequency_cm-1": 270, "symmetry": "B1", "allowed_in": "Raman and infrared", "gruneisen_parameter": 1.99, "slope_cm-1_per_GPa": 7.0, "kinetic_energy_and_motion": "O 95%; turns CO₃ groups"}, {"frequency_cm-1": 280, "symmetry": "A2", "allowed_in": "Raman", "gruneisen_parameter": 2.61, "slope_cm-1_per_GPa": 9.6, "kinetic_energy_and_motion": "O 82%, Ca 18%; turns CO₃ groups"}, {"frequency_cm-1": 284, "symmetry": "B2", "allowed_in": "Raman and infrared", "gruneisen_parameter": 1.79, "slope_cm-1_per_GPa": 6.6, "kinetic_energy_and_motion": "O 68%, Ca 16%, C 15%; shifts CO₃ groups"}, {"frequency_cm-1": 292, "symmetry": "A1", "allowed_in": "Raman and infrared", "gruneisen_parameter": 2.68, "slope_cm-1_per_GPa": 10.2, "kinetic_energy_and_motion": "O 67%, Ca 26%"}, {"frequency_cm-1": 310, "symmetry": "B2", "allowed_in": "Raman and infrared", "gruneisen_parameter": 1.34, "slope_cm-1_per_GPa": 5.4, "kinetic_energy_and_motion": "Ca 62%, O 31%"}, {"frequency_cm-1": 681, "symmetry": "A2", "allowed_in": "Raman", "gruneisen_parameter": 0.18, "slope_cm-1_per_GPa": 1.6, "kinetic_energy_and_motion": "O 92%; bends CO₃ groups"}, {"frequency_cm-1": 683, "symmetry": "B1", "allowed_in": "Raman and infrared", "gruneisen_parameter": 0.19, "slope_cm-1_per_GPa": 1.7, "kinetic_energy_and_motion": "O 92%; bends CO₃ groups"}, {"frequency_cm-1": 689, "symmetry": "A2", "allowed_in": "Raman", "gruneisen_parameter": 0.2, "slope_cm-1_per_GPa": 1.8, "kinetic_energy_and_motion": "O 92%; bends CO₃ groups"}, {"frequency_cm-1": 690, "symmetry": "B1", "allowed_in": "Raman and infrared", "gruneisen_parameter": 0.21, "slope_cm-1_per_GPa": 1.9, "kinetic_energy_and_motion": "O 93%; bends CO₃ groups"}, {"frequency_cm-1": 704, "symmetry": "A1", "allowed_in": "Raman and infrared", "gruneisen_parameter": 0.3, "slope_cm-1_per_GPa": 2.8, "kinetic_energy_and_motion": "O 92%; bends CO₃ groups"}, {"frequency_cm-1": 709, "symmetry": "B2", "allowed_in": "Raman and infrared", "gruneisen_parameter": 0.37, "slope_cm-1_per_GPa": 3.4, "kinetic_energy_and_motion": "O 92%; bends CO₃ groups"}, {"frequency_cm-1": 717, "symmetry": "B2", "allowed_in": "Raman and infrared", "gruneisen_parameter": 0.2, "slope_cm-1_per_GPa": 1.9, "kinetic_energy_and_motion": "O 93%; bends CO₃ groups"}, {"frequency_cm-1": 723, "symmetry": "A1", "allowed_in": "Raman and infrared", "gruneisen_parameter": 0.24, "slope_cm-1_per_GPa": 2.3, "kinetic_energy_and_motion": "O 91%; bends CO₃ groups"}, {"frequency_cm-1": 853, "symmetry": "A1", "allowed_in": "Raman and infrared", "gruneisen_parameter": -0.01, "slope_cm-1_per_GPa": -0.1, "kinetic_energy_and_motion": "C 79%, O 21%; bends CO₃ groups"}, {"frequency_cm-1": 864, "symmetry": "A1", "allowed_in": "Raman and infrared", "gruneisen_parameter": -0.04, "slope_cm-1_per_GPa": -0.4, "kinetic_energy_and_motion": "C 78%, O 21%; bends CO₃ groups"}, {"frequency_cm-1": 866, "symmetry": "B2", "allowed_in": "Raman and infrared", "gruneisen_parameter": 0.01, "slope_cm-1_per_GPa": 0.1, "kinetic_energy_and_motion": "C 78%, O 22%; bends CO₃ groups"}, {"frequency_cm-1": 874, "symmetry": "B2", "allowed_in": "Raman and infrared", "gruneisen_parameter": -0.02, "slope_cm-1_per_GPa": -0.2, "kinetic_energy_and_motion": "C 77%, O 23%; bends CO₃ groups"}, {"frequency_cm-1": 1082, "symmetry": "A1", "allowed_in": "Raman and infrared", "gruneisen_parameter": 0.23, "slope_cm-1_per_GPa": 3.2, "kinetic_energy_and_motion": "O 100%; stretches C–O symmetrically"}, {"frequency_cm-1": 1082, "symmetry": "B2", "allowed_in": "Raman and infrared", "gruneisen_parameter": 0.23, "slope_cm-1_per_GPa": 3.2, "kinetic_energy_and_motion": "O 100%; stretches C–O symmetrically"}, {"frequency_cm-1": 1100, "symmetry": "B2", "allowed_in": "Raman and infrared", "gruneisen_parameter": 0.39, "slope_cm-1_per_GPa": 5.6, "kinetic_energy_and_motion": "O 99%; stretches C–O symmetrically"}, {"frequency_cm-1": 1101, "symmetry": "A1", "allowed_in": "Raman and infrared", "gruneisen_parameter": 0.39, "slope_cm-1_per_GPa": 5.6, "kinetic_energy_and_motion": "O 99%; stretches C–O symmetrically"}, {"frequency_cm-1": 1372, "symmetry": "B1", "allowed_in": "Raman and infrared", "gruneisen_parameter": 0.42, "slope_cm-1_per_GPa": 7.5, "kinetic_energy_and_motion": "C 74%, O 26%; stretches C–O antisymmetrically"}, {"frequency_cm-1": 1374, "symmetry": "A2", "allowed_in": "Raman", "gruneisen_parameter": 0.48, "slope_cm-1_per_GPa": 8.6, "kinetic_energy_and_motion": "C 73%, O 27%; stretches C–O antisymmetrically"}, {"frequency_cm-1": 1418, "symmetry": "A2", "allowed_in": "Raman", "gruneisen_parameter": 0.28, "slope_cm-1_per_GPa": 5.1, "kinetic_energy_and_motion": "C 73%, O 27%; stretches C–O antisymmetrically"}, {"frequency_cm-1": 1436, "symmetry": "B1", "allowed_in": "Raman and infrared", "gruneisen_parameter": 0.31, "slope_cm-1_per_GPa": 5.8, "kinetic_energy_and_motion": "C 73%, O 26%; stretches C–O antisymmetrically"}, {"frequency_cm-1": 1457, "symmetry": "A1", "allowed_in": "Raman and infrared", "gruneisen_parameter": 0.18, "slope_cm-1_per_GPa": 3.5, "kinetic_energy_and_motion": "C 73%, O 27%; stretches C–O antisymmetrically"}, {"frequency_cm-1": 1484, "symmetry": "B2", "allowed_in": "Raman and infrared", "gruneisen_parameter": 0.21, "slope_cm-1_per_GPa": 4.0, "kinetic_energy_and_motion": "C 73%, O 27%; stretches C–O antisymmetrically"}, {"frequency_cm-1": 1532, "symmetry": "A1", "allowed_in": "Raman and infrared", "gruneisen_parameter": 0.23, "slope_cm-1_per_GPa": 4.6, "kinetic_energy_and_motion": "C 71%, O 29%; stretches C–O antisymmetrically"}, {"frequency_cm-1": 1552, "symmetry": "B2", "allowed_in": "Raman and infrared", "gruneisen_parameter": 0.24, "slope_cm-1_per_GPa": 4.8, "kinetic_energy_and_motion": "C 71%, O 28%; stretches C–O antisymmetrically"}], "bulk_modulus_GPa": 76, "percent_change_of_axes_for_1_percent_of_volume": {"a": 0.31, "b": 0.31, "c": 0.38}}, "structure": {"cell": {"a": 5.246, "b": 6.393, "c": 7.343}, "sites": [["Sr", "2a", 0, 0.1115, 0], ["Ca", "2b", 0.5, 0.4823, 0.2947], ["C", "2a", 0, 0.4139, 0.5835], ["C", "2b", 0.5, 0.0383, 0.3222], ["O", "2a", 0, 0.2436, 0.6702], ["O", "2b", 0.5, 0.1504, 0.881], ["O", "4c", 0.211, 0.4923, 0.041], ["O", "4c", 0.2884, 0.1372, 0.2967]], "relaxed_in": "r²SCAN", "starting_structure": "a calculated one from the Materials Project"}, "ground_state": {"method": "r²SCAN", "program": "dft", "energy_above_hull_meV_per_atom": 3, "magnetic_order": "none"}, "notes_on_the_results": {"notes": ["A separate calculation of its harmonic spectrum, by frozen waves, found no imaginary mode at its own wavevectors."]}, "run_times": {"this_property": ["r²SCAN relaxation in a fixed cell, 6 runs (20 atoms, 160 k-points): from 15 s (3 steps) to 30 s (6 steps) on 16 vCPUs (AMD EPYC), summing to 2.2 min.", "r²SCAN DFPT Γ-point phonons with their ground state, 3 runs (20 atoms, 54 k-points): 36 to 46 s each on 16 vCPUs (AMD EPYC), summing to 2.0 min.", "Together these used 68 vCPU-minutes."]}}